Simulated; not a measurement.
{"formula": "SrMn2B6", "space_group": "Immm", "property": "orbital make-up of the electronic states", "method": {"name": "r²SCAN, with Löwdin's projections of the states", "program": "our DFT code", "known_error": "In our tests on 61 crystals, our DFT code and VASP agreed within 0.05 eV on a centre and 1 point on a share nine times in ten, but another choice of orbitals often changes a share by 10 to 60% of itself, and typically moves a centre by 0.1 eV, or by 0.3 for an early metal's d and 0.7 for a metal's p."}, "notes": ["Our DFT code projects the states on free atoms' orbitals, made orthogonal by Löwdin's method, and our own script averages over energy, so counts and shares are approximate.", "A shell's centre is the mean energy of the middle 80% of its filled states, over all its element's atoms, and its marks are the means around their 10% and 90% points. Its count includes its share of the bonds, so a formally empty shell has one too.", "Energies are from the Fermi level, and states are counted down to −12 eV, or −17 for B 2p. A shell may have gaps between its marks, so its centre is a mean and needn't be a level. Weight in a distant band can pull a mark far out, and the centre too.", "Densities of states are of both spins, and are converged to about 5%, except beside narrow peaks and in dips. Those at the Fermi level are averaged over about 0.1 eV, so beside a steep edge they take in its tail.", "The rest of the states lies in shells that aren't named, such as most elements' outer s, or in no orbital, as between the atoms. Most metals' empty p shells aren't projected on, so their neighbours' counts and shares take in part of that weight.", "The empty d shell of Sr is projected on for the shares, and not for the counts.", "The d shell of Sr is wide enough to take in part of the neighbours' states, so its weight at the Fermi level can be too high.", "The remaining notes are on the crystal's structure and ground state.", "r²SCAN can give a metal moments that are too large, or that the real one lacks, and can choose the wrong order."], "structure": {"cell": {"a": 3.095, "b": 6.717, "c": 8.337}, "sites": [["Sr", "2a", 0, 0, 0], ["Mn", "4j", 0.5, 0, 0.3418], ["B", "4h", 0, 0.1326, 0.5], ["B", "8l", 0, 0.2292, 0.3009]], "relaxed_in": "r²SCAN", "starting_structure": "a calculated one from the Open Quantum Materials Database"}, "values": {"filled_shells": {"Mn 3d": {"electrons_per_atom": 5.7, "centre_eV": -2.77, "lower_mark_eV": -6.0, "upper_mark_eV": -0.8}, "B 2p": {"electrons_per_atom": 2.6, "centre_eV": -4.62, "lower_mark_eV": -9.4, "upper_mark_eV": -1.4}}, "states_at_the_fermi_level_per_eV_per_atom": 0.19, "mean_states_per_eV_per_atom_in_ranges_from_the_fermi_level": {"−1.5 to 0 eV": 0.36, "−0.3 to 0 eV": 0.2, "0 to 0.3 eV": 0.2, "0 to 1.5 eV": 0.27}, "shares_at_the_fermi_level_percent": {"Mn 3d": 51, "B 2p": 38, "Sr 4d": 7, "the rest": 4}, "states_at_the_fermi_level_per_eV_per_atom_of_its_element": {"Sr 4d": 0.12, "Mn 3d": 0.45, "B 2p": 0.11}}, "ground_state": {"method": "r²SCAN", "program": "our DFT code", "energy_above_hull_meV_per_atom": 83, "magnetic_order": "antiferromagnetic"}, "notes_on_the_results": {"notes": ["Within 1.5 eV of the Fermi level the density of states, per eV and atom and averaged over about 0.1 eV, is highest (0.52) at the lower end of that range. Within 1.5 eV of the Fermi level it is lowest (0.18) at +0.30 eV."]}, "run_times": {"this_property": ["Our DFT code, r²SCAN single point with density of states, 2 runs (18 atoms, 330 k-points, 1,680-point k-mesh for the density of states, spin-polarised): 56 to 77 s each on 16 vCPUs (Intel Xeon).", "Of these, the runs added for the analysis of the shells (methods run: r²SCAN) used 15 vCPU-minutes.", "Of these, the runs added for the analysis of the Fermi level (methods run: r²SCAN) used 21 vCPU-minutes.", "A calculation may also rest on runs that weren't added for it."]}}